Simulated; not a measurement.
{"series": "The ions of MoH₃₋ₙFₙ, in the gas", "what_changes": "the number of H ligands that F replaces, n", "about": "These values are gathered from the members' own records, and the series may have further members that aren't given here. A pair of members is compared in the methods that have both. The methods disagree on it if two put it in opposite orders, each by more than any stated margin, and it's otherwise too close to tell if one is within that margin. Signs are counted likewise. A percentage is null where the mean size is within the margin. Agreement between methods doesn't show that they're right.", "quantities": [{"quantity": "the vertical ionisation energy, in eV", "methods_and_checks": ["Single points in PySCF, in a triple-zeta basis with diffuse functions (quadruple zeta for CCSD(T)), on ωB97X-D3(BJ) structures, with a shared spin–orbit shift and, unless the value is vertical, zero-point energy. A member may never have been made. The check that follows covers only the members that are marked as within it. On 24 measured vertical ionisation energies of transition metals' compounds (d⁰ and d¹⁰ halides and oxides, metallocenes and two carbonyls), ωB97M-V is off by a mean of 0.22 eV (2.3%), which passes the limit of 5% that was set beforehand, as do its trends."], "members": [{"member": "MoH3", "ωB97M-V": 8.85, "PBE0-D3(BJ)": 8.93, "r²SCAN-D4": 8.95, "B2GP-PLYP-D3(BJ)": 8.87, "CCSD(T)": 8.86}, {"member": "MoH2F", "ωB97M-V": 9.09, "PBE0-D3(BJ)": 9.14, "r²SCAN-D4": 9.09, "B2GP-PLYP-D3(BJ)": 9.1, "CCSD(T)": 9.1}, {"member": "MoHF2", "ωB97M-V": 9.39, "PBE0-D3(BJ)": 9.42, "r²SCAN-D4": 9.2, "B2GP-PLYP-D3(BJ)": 9.34, "CCSD(T)": 9.35}, {"member": "MoF3", "ωB97M-V": 9.95, "PBE0-D3(BJ)": 9.96, "r²SCAN-D4": 9.66, "B2GP-PLYP-D3(BJ)": 9.86, "CCSD(T)": 9.92}], "agreement": {"margin": 0.05, "all methods": {"on_each_member's_sign": {"agree": 4, "disagree": 0}, "on_each_pair's_order": {"agree": 6, "disagree": 0}}, "PBE0-D3(BJ) against ωB97M-V": {"on_each_member's_sign": {"agree": 4, "disagree": 0}, "on_each_pair's_order": {"agree": 6, "disagree": 0}, "mean_difference": 0.0425, "mean_absolute_difference_as_percent_of_the_mean_size": 0.5, "mean_absolute_difference_in_changes_between_members_as_percent_of_their_mean_size": 6.4}, "r²SCAN-D4 against ωB97M-V": {"on_each_member's_sign": {"agree": 4, "disagree": 0}, "on_each_pair's_order": {"agree": 6, "disagree": 0}, "mean_difference": -0.095, "mean_absolute_difference_as_percent_of_the_mean_size": 1.6, "mean_absolute_difference_in_changes_between_members_as_percent_of_their_mean_size": 37.8}, "B2GP-PLYP-D3(BJ) against ωB97M-V": {"on_each_member's_sign": {"agree": 4, "disagree": 0}, "on_each_pair's_order": {"agree": 6, "disagree": 0}, "mean_difference": -0.0275, "mean_absolute_difference_as_percent_of_the_mean_size": 0.5, "mean_absolute_difference_in_changes_between_members_as_percent_of_their_mean_size": 10.8}, "CCSD(T) against ωB97M-V": {"on_each_member's_sign": {"agree": 4, "disagree": 0}, "on_each_pair's_order": {"agree": 6, "disagree": 0}, "mean_difference": -0.0125, "mean_absolute_difference_as_percent_of_the_mean_size": 0.2, "mean_absolute_difference_in_changes_between_members_as_percent_of_their_mean_size": 5.3}}}, {"quantity": "the adiabatic ionisation energy, in eV", "methods_and_checks": ["Single points in PySCF, in a triple-zeta basis with diffuse functions (quadruple zeta for CCSD(T)), on ωB97X-D3(BJ) structures, with a shared spin–orbit shift and, unless the value is vertical, zero-point energy. A member may never have been made. Each ion has the lowest form that any start reached. Other isomers weren't searched for, and may lie lower. The check that follows covers only the members that are marked as within it. On 23 measured adiabatic ionisation energies of transition metals' compounds (small oxides, carbonyls, Cp compounds and three monofluorides), ωB97M-V is off by a mean of 0.22 eV (2.9%), which passes the limit of 5% that was set beforehand, as do its trends."], "members": [{"member": "MoH3", "note": "MoH3⁺ has 1 new H–H contact at a bonding distance (0.78 Å). So this value isn't comparable with an intact ion's.", "ωB97M-V": 7.5, "PBE0-D3(BJ)": 7.54, "r²SCAN-D4": 7.73, "B2GP-PLYP-D3(BJ)": 7.45, "CCSD(T)": 7.48}, {"member": "MoH2F", "note": "MoH2F⁺ has 1 new H–H contact at a bonding distance (0.77 Å). So this value isn't comparable with an intact ion's.", "ωB97M-V": 8.13, "PBE0-D3(BJ)": 8.19, "r²SCAN-D4": 8.43, "B2GP-PLYP-D3(BJ)": 8.08, "CCSD(T)": 8.16}, {"member": "MoHF2", "ωB97M-V": 9.03, "PBE0-D3(BJ)": 9.04, "r²SCAN-D4": 8.9, "B2GP-PLYP-D3(BJ)": 8.98, "CCSD(T)": 9.0}, {"member": "MoF3", "ωB97M-V": 9.54, "PBE0-D3(BJ)": 9.53, "r²SCAN-D4": 9.31, "B2GP-PLYP-D3(BJ)": 9.49, "CCSD(T)": 9.55}], "agreement": {"margin": 0.05, "all methods": {"on_each_member's_sign": {"agree": 4, "disagree": 0}, "on_each_pair's_order": {"agree": 6, "disagree": 0}}, "PBE0-D3(BJ) against ωB97M-V": {"on_each_member's_sign": {"agree": 4, "disagree": 0}, "on_each_pair's_order": {"agree": 6, "disagree": 0}, "mean_difference": 0.025, "mean_absolute_difference_as_percent_of_the_mean_size": 0.4, "mean_absolute_difference_in_changes_between_members_as_percent_of_their_mean_size": 3.4}, "r²SCAN-D4 against ωB97M-V": {"on_each_member's_sign": {"agree": 4, "disagree": 0}, "on_each_pair's_order": {"agree": 6, "disagree": 0}, "mean_difference": 0.0425, "mean_absolute_difference_as_percent_of_the_mean_size": 2.6, "mean_absolute_difference_in_changes_between_members_as_percent_of_their_mean_size": 27.8}, "B2GP-PLYP-D3(BJ) against ωB97M-V": {"on_each_member's_sign": {"agree": 4, "disagree": 0}, "on_each_pair's_order": {"agree": 6, "disagree": 0}, "mean_difference": -0.05, "mean_absolute_difference_as_percent_of_the_mean_size": 0.6, "mean_absolute_difference_in_changes_between_members_as_percent_of_their_mean_size": 0.0}, "CCSD(T) against ωB97M-V": {"on_each_member's_sign": {"agree": 4, "disagree": 0}, "on_each_pair's_order": {"agree": 6, "disagree": 0}, "mean_difference": -0.0025, "mean_absolute_difference_as_percent_of_the_mean_size": 0.3, "mean_absolute_difference_in_changes_between_members_as_percent_of_their_mean_size": 3.0}}}, {"quantity": "the adiabatic electron affinity, in eV", "methods_and_checks": ["Single points in PySCF, in a triple-zeta basis with diffuse functions (quadruple zeta for CCSD(T)), on ωB97X-D3(BJ) structures, with a shared spin–orbit shift and, unless the value is vertical, zero-point energy. A member may never have been made. Each ion has the lowest form that any start reached. Other isomers weren't searched for, and may lie lower. The check that follows covers only the members that are marked as within it. On 36 measured adiabatic electron affinities of transition metals' compounds (mostly oxides and carbonyls, with only two halides), ωB97M-V is off by a mean of 0.20 eV (9.8%), which passes the limit of 12% that was set beforehand, as do its trends."], "members": [{"member": "MoH3", "ωB97M-V": 1.15, "PBE0-D3(BJ)": 1.11, "r²SCAN-D4": 1.07, "B2GP-PLYP-D3(BJ)": 1.06, "CCSD(T)": 1.21}, {"member": "MoH2F", "ωB97M-V": 1.41, "PBE0-D3(BJ)": 1.41, "r²SCAN-D4": 1.37, "B2GP-PLYP-D3(BJ)": 1.39, "CCSD(T)": 1.51}, {"member": "MoHF2", "ωB97M-V": 1.33, "PBE0-D3(BJ)": 1.33, "r²SCAN-D4": 1.3, "B2GP-PLYP-D3(BJ)": 1.33, "CCSD(T)": 1.4}, {"member": "MoF3", "note": "The triplet of MoF3⁻ lies too close to its quintet to be sure of its spin.", "ωB97M-V": 1.19, "PBE0-D3(BJ)": 1.2, "r²SCAN-D4": 1.17, "B2GP-PLYP-D3(BJ)": 1.22, "CCSD(T)": 1.28}], "agreement": {"margin": 0.05, "all methods": {"on_each_member's_sign": {"agree": 4, "disagree": 0}, "on_each_pair's_order": {"agree": 5, "disagree": 0, "too_close_to_tell": 1}}, "PBE0-D3(BJ) against ωB97M-V": {"on_each_member's_sign": {"agree": 4, "disagree": 0}, "on_each_pair's_order": {"agree": 5, "disagree": 0, "too_close_to_tell": 1}, "mean_difference": -0.0075, "mean_absolute_difference_as_percent_of_the_mean_size": 1.0, "mean_absolute_difference_in_changes_between_members_as_percent_of_their_mean_size": 16.3}, "r²SCAN-D4 against ωB97M-V": {"on_each_member's_sign": {"agree": 4, "disagree": 0}, "on_each_pair's_order": {"agree": 5, "disagree": 0, "too_close_to_tell": 1}, "mean_difference": -0.0425, "mean_absolute_difference_as_percent_of_the_mean_size": 3.3, "mean_absolute_difference_in_changes_between_members_as_percent_of_their_mean_size": 20.7}, "B2GP-PLYP-D3(BJ) against ωB97M-V": {"on_each_member's_sign": {"agree": 4, "disagree": 0}, "on_each_pair's_order": {"agree": 5, "disagree": 0, "too_close_to_tell": 1}, "mean_difference": -0.02, "mean_absolute_difference_as_percent_of_the_mean_size": 2.8, "mean_absolute_difference_in_changes_between_members_as_percent_of_their_mean_size": 41.3}, "CCSD(T) against ωB97M-V": {"on_each_member's_sign": {"agree": 4, "disagree": 0}, "on_each_pair's_order": {"agree": 5, "disagree": 0, "too_close_to_tell": 1}, "mean_difference": 0.08, "mean_absolute_difference_as_percent_of_the_mean_size": 6.3, "mean_absolute_difference_in_changes_between_members_as_percent_of_their_mean_size": 15.2}}}, {"quantity": "the peak of the total cross section for ionisation by electrons, in Å²", "methods_and_checks": ["The binary-encounter-Bethe (BEB) model, on PySCF's Hartree–Fock orbitals with its threshold moved to DFT's ionisation energy, or on G₀W₀'s levels from ωB97X-D3(BJ). Both have core potentials beyond Ne. On 1 measured peak cross section of a transition metal's compound, BEB on Hartree–Fock's levels is off by 0.30 Å² (2.0%), but that is too few to judge."], "members": [{"member": "MoH3", "BEB on Hartree–Fock's levels": 6.81, "BEB on G₀W₀'s levels": 7.77}, {"member": "MoH2F", "BEB on Hartree–Fock's levels": 6.52, "BEB on G₀W₀'s levels": 7.65}, {"member": "MoHF2", "BEB on Hartree–Fock's levels": 6.55, "BEB on G₀W₀'s levels": 7.86}, {"member": "MoF3", "BEB on Hartree–Fock's levels": 6.95, "BEB on G₀W₀'s levels": 8.33}], "agreement": {"BEB on G₀W₀'s levels against BEB on Hartree–Fock's levels": {"on_each_member's_sign": {"agree": 4, "disagree": 0}, "on_each_pair's_order": {"agree": 5, "disagree": 1}, "mean_difference": 1.2, "mean_absolute_difference_as_percent_of_the_mean_size": 17.8, "mean_absolute_difference_in_changes_between_members_as_percent_of_their_mean_size": 92.9}}}, {"quantity": "the mean static electronic polarisability, in Å³", "methods_and_checks": ["ωB97M-V without its VV10 term, in PySCF, with all electrons in x2c-TZVPPall and diffuse functions. The polarisability is the electronic part alone, from the dipole in small static fields. The check that follows covers only the members that are marked as within it. On 16 measured polarisabilities (of hydrides, halides, three metallocenes and OsO4), ωB97M-V is off by a mean of 0.31 Å³ (3.6%), which passes the limit of 6% that was set beforehand, as do its trends."], "members": [{"member": "MoH3", "ωB97M-V": 7.57}, {"member": "MoH2F", "ωB97M-V": 6.89}, {"member": "MoHF2", "ωB97M-V": 6.11}, {"member": "MoF3", "ωB97M-V": 5.41}]}]}